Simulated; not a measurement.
{"formula": "Rb5Nb2S4Cl9", "space_group": "Immm", "property": "electric field gradients and quadrupole couplings", "method": {"name": "r²SCAN+rVV10", "program": "dft", "known_error": "In our tests on 74 crystals, 83 quadrupole couplings of various elements lay typically 10% from the measured ones, and within 25% four times in five, though small ones can be far off."}, "notes": ["The gradients are for atoms at rest. Vzz is the tensor's principal value of largest size. A coupling is the size of eQVzz/h, for the isotope's tabulated quadrupole moment Q (Stone, IAEA, INDC(NDS)-0833, 2021). A site's number counts its element's sites in the structure's order.", "The remaining notes are on the crystal's structure and ground state.", "The gap in r²SCAN+rVV10 is typically 20 to 30% too narrow, by our tests."], "caution": "Some of these results are doubtful; see the notes after them.", "values": {"sites": {"Rb1": {"Vzz_1e21_V_per_m2": -2.96, "asymmetry": 0.96, "isotope": "87Rb", "quadrupole_coupling_size_MHz": 9.56, "highest_NQR_line_MHz": 5.46}, "Rb2": {"Vzz_1e21_V_per_m2": -1.82, "asymmetry": 0.04, "isotope": "87Rb", "quadrupole_coupling_size_MHz": 5.87, "highest_NQR_line_MHz": 2.94}, "Nb": {"Vzz_1e21_V_per_m2": 10.1, "asymmetry": 0.3, "isotope": "93Nb", "quadrupole_coupling_size_MHz": 78.2, "highest_NQR_line_MHz": 12.9}, "S": {"Vzz_1e21_V_per_m2": 19.0, "asymmetry": 0.22, "isotope": "33S", "quadrupole_coupling_size_MHz": 31.9, "highest_NQR_line_MHz": 16.1}, "Cl1": {"Vzz_1e21_V_per_m2": 0.3, "asymmetry": 0.14, "Vzz_axis": "along a (towards a neighbouring Rb)", "isotope": "35Cl", "quadrupole_coupling_size_MHz": 0.583, "highest_NQR_line_MHz": 0.293}, "Cl2": {"Vzz_1e21_V_per_m2": 12.3, "asymmetry": 0.01, "Vzz_axis": "towards a neighbouring Nb", "isotope": "35Cl", "quadrupole_coupling_size_MHz": 24.2, "highest_NQR_line_MHz": 12.1}, "Cl3": {"Vzz_1e21_V_per_m2": 10.1, "asymmetry": 0.07, "Vzz_axis": "towards a neighbouring Nb", "isotope": "35Cl", "quadrupole_coupling_size_MHz": 20.0, "highest_NQR_line_MHz": 9.98}}}, "structure": {"cell": {"a": 7.013, "b": 9.807, "c": 15.798}, "sites": [["Rb", "2a", 0, 0, 0], ["Rb", "8l", 0, 0.2798, 0.3359], ["Nb", "4j", 0.5, 0, 0.4083], ["S", "8n", 0.2528, 0.3976, 0], ["Cl", "2b", 0, 0.5, 0.5], ["Cl", "8l", 0, 0.2417, 0.1336], ["Cl", "8m", 0.2558, 0, 0.2905]], "relaxed_in": "r²SCAN+rVV10", "starting_structure": "a guess, made by putting other elements into another crystal's structure, and relaxing or resizing it with learned potentials"}, "ground_state": {"method": "r²SCAN+rVV10", "program": "dft", "energy_above_hull_meV_per_atom": 0, "magnetic_order": "none"}, "notes_on_the_results": {"notes": ["By Löwdin's projections, Cl1's p orbital along the axis of Vzz holds 1.94 electrons, and the two across it 1.94 each on average; Cl2's p orbital along the axis of Vzz holds 1.72 electrons, and the two across it 1.94 each on average; Cl3's p orbital along the axis of Vzz holds 1.73 electrons, and the two across it 1.92 each on average. These counts move charge from anions to cations, so they compare only between sites with like neighbours, and to about 0.03 electron. In our tests such counts followed large changes of a gradient, but not always those of about 10%.", "Where the asymmetry is near 1, Vzz's sign and axis say little."]}, "run_times": {"this_property": ["r²SCAN+rVV10 single point with electric field gradients (20 atoms, 72 k-points): 15 s on 16 vCPUs (AMD EPYC).", "r²SCAN+rVV10 single point (20 atoms, 72 k-points): 18 s on 16 vCPUs (Intel Xeon).", "Together these used 8.8 vCPU-minutes."]}}